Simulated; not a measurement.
{"formula": "Sr2MoO4", "space_group": "Immm", "property": "altermagnetism and spin splitting", "method": {"name": "r²SCAN+U (U = 2.7 eV on Mo)", "program": "dft", "known_error": "Its classing of a given order agreed with a second analysis for all 137 antiferromagnets in our tests, so it is as sure as the calculated order and structure."}, "notes": ["These values belong to the calculated collinear order, which may well not be the real one, and another order would have others.", "The remaining notes are on the crystal's structure and ground state.", "r²SCAN+U can choose the wrong magnetic order, or give one to a crystal that really has none.", "With a U, an order of the d orbitals can distort a crystal far more than it really does."], "caution": "The crystal's structure or ground state is in some doubt; see the notes after the results.", "values": {"is_altermagnet": false, "largest_spin_moment_within_a_sphere_μB": 1.01}, "structure": {"cell": {"a": 3.887, "b": 4.014, "c": 12.824}, "sites": [["Sr", "4i", 0, 0, 0.3517], ["Mo", "2a", 0, 0, 0], ["O", "2b", 0, 0.5, 0.5], ["O", "2d", 0.5, 0, 0.5], ["O", "4i", 0, 0, 0.1632]], "relaxed_in": "r²SCAN+U (U = 2.7 eV on Mo)", "starting_structure": "a calculated one from the Materials Project"}, "ground_state": {"method": "r²SCAN+U", "program": "dft", "energy_above_hull_meV_per_atom": 6, "magnetic_order": "antiferromagnetic", "kind_of_order_is_decided_in_this_method": false}, "notes_on_the_results": {"notes": ["In the calculated order, spins are parallel out to 3.89 Å, and opposed in all of the Mo–Mo pairs at 4.01 Å and in all at 5.59 Å. The real crystal's pattern can be another.", "It isn't an altermagnet, since a translation takes one spin's atoms to the other's, which makes the two spins' bands the same at every k-point. None of the orders that were searched is one.", "The remaining notes are on the crystal's structure and ground state.", "The crystal's relaxation began in space group I4/mmm with 7 atoms in the primitive cell, and didn't keep that symmetry.", "The magnetic order is undecided, since the states that were compared may fill their orbitals differently.", "Against the structure on which the magnetic orders were first compared, the lowest one's relaxation strains the crystal by up to 1.8%.", "The crystal comes out as a metal with its U, which suits insulators: a U favours moments, and an order of charges or orbitals that would open a gap can be missed."]}}